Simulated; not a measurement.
{"formula": "EuSn(PO4)2", "space_group": "C2/m", "property": "Bader charges", "method": {"name": "r²SCAN, with Bader's analysis of the density", "program": "our DFT code", "known_error": "In our tests on over 100 crystals, our DFT code's and VASP's mean charges of an element differed by 0.01 e in the median, and by about 0.3 e at most, in perchlorates, where our DFT code's match a calculation with all the electrons."}, "notes": ["Sites are numbered by element in the order of the structure's list, and are given only where an element's atoms differ by 0.05 e or more.", "A Bader charge is not an oxidation state: in a salt it's usually smaller, and in an alloy it also counts how the atoms share the space.", "Our own script averages the atoms' charges, and gives any maximum of the density on a bond between two like atoms of a non-metal or metalloid to those atoms.", "Electrons between the atoms, as in an electride, count as an atom's unless the density has a maximum there.", "The values leave out spin–orbit coupling.", "The remaining notes are on the crystal's structure and ground state.", "r²SCAN can make the volume of a compound of divalent Eu 5% too small.", "r²SCAN can choose the wrong magnetic order in a metal."], "caution": "The crystal's structure or ground state is in some doubt; see the notes after the results.", "structure": {"cell": {"a": 8.071, "b": 5.261, "c": 7.534, "beta": 93.47}, "sites": [["Eu", "2a", 0, 0, 0], ["Sn", "2c", 0, 0, 0.5], ["P", "4i", 0.3686, 0, 0.7193], ["O", "4i", 0.2458, 0, 0.5565], ["O", "4i", 0.2992, 0, 0.9003], ["O", "8j", 0.0203, 0.259, 0.2966]], "relaxed_in": "r²SCAN", "starting_structure": "a calculated one, made by putting other elements into a structure from the Materials Project or the Crystallography Open Database and relaxing it with the learned potential PET-OMat"}, "values": {"mean_charges_e": {"Eu": 1.73, "Sn": 2.72, "P": 3.88, "O": -1.53}, "charges_of_unlike_sites_e": {"O1": -1.51, "O2": -1.57, "O3": -1.51}, "mean_basin_volumes_Å3": {"Eu": 19.5, "Sn": 9.5, "P": 2.8, "O": 15.5}}, "ground_state": {"method": "r²SCAN", "program": "our DFT code", "energy_above_hull_meV_per_atom": 16, "magnetic_order": "ferromagnetic", "kind_of_order_is_decided_in_this_method": false}, "notes_on_the_results": {"notes": ["The remaining notes are on the crystal's structure and ground state.", "Another structure of this formula, one built by analogy with a form of SrSnP₂O₈, in space group C2/c, lies 6 meV per atom below the crystal.", "Going by its formulas, the lowest mixture of competing phases holds more trivalent Eu than the crystal does. r²SCAN binds that ion too weakly, and so puts the crystal too low against that mixture.", "The magnetic order is undecided, since the lowest states are too close to rank with confidence.", "r²SCAN puts europium's filled 4f states too high, which often closes a gap, and then makes its magnetic order unreliable. In that functional the crystal's electrons nearly fill whole bands, so the real one may well be a semiconductor.", "Spin–orbit coupling takes the ground state's density of states at the Fermi level from 0.10 to 0.00 per eV per atom."]}, "run_times": {"this_property": ["Our DFT code, r²SCAN single point with Bader charges (12 atoms, 576 k-points, spin-polarised): 91 s on 16 vCPUs (Intel Xeon)."]}}